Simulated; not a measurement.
{"formula": "CrPd9Cu2", "space_group": "P4/mmm", "property": "magnetic ground state among collinear orders", "method": {"name": "r²SCAN", "program": "dft", "known_error": "On metals of V to Ni other than oxides and halides in our tests, it told rightly whether a magnet has a net moment or is an antiferromagnet in 82 of 96, made strong magnets' net moments 14% too large on average, and gave moments to 13 of 22 that have no magnetic order. Its competing phases and elements may have used any of our builds. Put on one zero, their energies agreed within 0.13 meV per atom in nine of ten, but about one magnetic run in fifty ended in another state."}, "notes": ["The moments are spins alone, and a site's is that within a sphere whose radius is about 0.4 of its atom's shortest bond.", "r²SCAN puts the magnetic metals Cr, Fe and Co too low in energy beside many of their compounds, so one that has been made can seem unstable, most of all where that element is among its competing phases.", "Plain r²SCAN's moments in the antiferromagnetic metals that we tested were about right where the measured ones are large, but 1 to 2 μB too high where those are about 2 μB or less. Plain r²SCAN also gives moments, small or large, to many metals that have no magnetic order."], "caution": "Some of these results are doubtful; see the notes after them.", "structure": {"cell": {"a": 3.86, "c": 11.546}, "sites": [["Cr", "1a", 0, 0, 0], ["Pd", "1c", 0.5, 0.5, 0], ["Pd", "2e", 0, 0.5, 0.5], ["Pd", "2h", 0.5, 0.5, 0.3345], ["Pd", "4i", 0, 0.5, 0.1688], ["Cu", "2g", 0, 0, 0.3357]], "relaxed_in": "r²SCAN", "starting_structure": "a calculated one from the Alexandria database"}, "values": {"magnetic_order": "antiferromagnetic", "kind_of_order_is_decided_in_this_method": true, "net_moment_μB_per_formula_unit": 0.0, "site_moments_μB": {"Cr": [3.33, -3.33]}, "list_of_orders": [{"order": "the ground state's order (spins opposed in all of the Cr–Cr pairs at 3.86 Å and all at 11.55 Å)", "energy_meV_per_magnetic_atom": -102}, {"order": "spins opposed in all of the Cr–Cr pairs at 3.86 Å and none at 11.55 Å", "energy_meV_per_magnetic_atom": -101}, {"order": "spins opposed in half of the Cr–Cr pairs at 3.86 Å and none at 11.55 Å", "energy_meV_per_magnetic_atom": -24}, {"order": "spins opposed in half of the Cr–Cr pairs at 3.86 Å and all at 11.55 Å", "energy_meV_per_magnetic_atom": -18.1}, {"order": "parallel spins", "energy_meV_per_magnetic_atom": 0}]}, "ground_state": {"method": "r²SCAN", "program": "dft", "energy_above_hull_meV_per_atom": 9}, "notes_on_the_results": {"notes": ["By their coarse meshes of k-points, the list's energies can be several meV off.", "Spins are opposed in all of the Cr–Cr pairs at 3.86 Å and in none at 5.46 Å. The spins form alternating (111) layers, 2.7 Å apart.", "This is the lowest state found from six collinear starts. The list's distances and energies, per Cr, are from rougher runs with fewer k-points, on the structure relaxed from parallel spins. With the full k-points, and relaxed only where that promised a gain, this state lies 89 meV per Cr below parallel spins. Relaxing this order promised next to no gain, so its structure is the one to which the parallel start relaxed. The list leaves out further states, from +17.7 up."]}}